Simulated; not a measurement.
{"series": "Sc(Me-amd)2* (Me-amd is N,N'-dimethylacetamidinate, C4H9N2), on the clean faces of conductors", "what_changes": "the face", "about": "These values are gathered from the members' own records, and the series may have further members that aren't given here. A pair of members is compared in the methods that have both. The methods disagree on it if two put it in opposite orders, each by more than any stated margin, and it's otherwise too close to tell if one is within that margin. Signs are counted likewise. A percentage is null where the mean size is within the margin. Agreement between methods doesn't show that they're right.", "quantities": [{"quantity": "the energy of Sc(solid) + 8 CH4(g) + 4 NH3(g) → Sc(Me-amd)2* + 13 H2(g), in eV", "methods_and_checks": ["Plane-wave PAW DFT. rev-vdW-DF2 made the structures and vibrations, from starts that learned potentials proposed, and r²SCAN+rVV10, optB88-vdW and RPBE are single points on those structures. optB88-vdW is close kin to rev-vdW-DF2, so their agreement shows little, and RPBE has no dispersion, so it binds large fragments too weakly. A star marks what is adsorbed. Each fragment is alone in its cell on a clean face, where a film that grows is crowded and rough. Energies are electronic, with no zero-point energy unless they say so. Against 9 binding energies of H, O and small molecules on Ru, Rh and Ir, derived from measurements, the mean absolute error was 0.33 eV (29% of the mean size) in rev-vdW-DF2, 0.49 (43%) in r²SCAN+rVV10, 0.33 (29%) in optB88-vdW and 0.29 (25%) in RPBE. In rev-vdW-DF2, all of them were too strong. RPBE's error is mostly that of NH₃ and two alkanes, which it binds too weakly or not at all. In rev-vdW-DF2, 7 differences between them of over 0.2 eV (0.61 on average) were 25% off, and 100% had the right sign. So rev-vdW-DF2 missed our pass mark (0.2 eV and 25%, with differences under 50% off and 85% right in sign). Trends between faces are barely tested. No measured case had a halogen, a precursor or a large ligand, or was on Mo or a compound. In all 26 whole reactions that were checked against tabulated enthalpies (of metal halides, carbonyls and RuO₄), all four methods put the way from the gaseous precursor to the film too far uphill, by a mean 1.6 to 1.9 eV a molecule (47% to 57% of the mean size). Their spread doesn't show this error, and how it's shared among the steps is unknown."], "members": [{"member": "Al₃Sc(111)", "rev-vdW-DF2": 4.29, "r²SCAN+rVV10": 5.24, "optB88-vdW": 3.89, "RPBE": 7.76}, {"member": "ScSi(010)", "rev-vdW-DF2": 3.09, "r²SCAN+rVV10": 4.13, "optB88-vdW": 2.63, "RPBE": 7.27}], "agreement": {"margin": 0.05, "all methods but RPBE": {"on_each_member's_sign": {"agree": 2, "disagree": 0}, "on_each_pair's_order": {"agree": 1, "disagree": 0}}, "all methods": {"on_each_member's_sign": {"agree": 2, "disagree": 0}, "on_each_pair's_order": {"agree": 1, "disagree": 0}}, "r²SCAN+rVV10 against rev-vdW-DF2": {"on_each_member's_sign": {"agree": 2, "disagree": 0}, "on_each_pair's_order": {"agree": 1, "disagree": 0}, "mean_difference": 0.995, "mean_absolute_difference_as_percent_of_the_mean_size": 27.0, "mean_absolute_difference_in_changes_between_members_as_percent_of_their_mean_size": 7.5}, "optB88-vdW against rev-vdW-DF2": {"on_each_member's_sign": {"agree": 2, "disagree": 0}, "on_each_pair's_order": {"agree": 1, "disagree": 0}, "mean_difference": -0.43, "mean_absolute_difference_as_percent_of_the_mean_size": 11.7, "mean_absolute_difference_in_changes_between_members_as_percent_of_their_mean_size": 5.0}, "RPBE against rev-vdW-DF2": {"on_each_member's_sign": {"agree": 2, "disagree": 0}, "on_each_pair's_order": {"agree": 1, "disagree": 0}, "mean_difference": 3.82, "mean_absolute_difference_as_percent_of_the_mean_size": 103.7, "mean_absolute_difference_in_changes_between_members_as_percent_of_their_mean_size": 59.2}}}]}